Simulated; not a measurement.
{"formula": "YScCF2", "space_group": "P3m1", "property": "Bader charges", "method": {"name": "r²SCAN, with Bader's analysis of the density", "program": "our DFT code", "known_error": "In our tests on over 100 crystals, our DFT code's and VASP's mean charges of an element differed by 0.01 e in the median, and by about 0.3 e at most, in perchlorates, where our DFT code's match a calculation with all the electrons."}, "notes": ["A Bader charge is not an oxidation state: in a salt it's usually smaller, and in an alloy it also counts how the atoms share the space.", "Our own script averages the atoms' charges, and gives any maximum of the density on a bond between two like atoms of a non-metal or metalloid to those atoms.", "The remaining notes are on the crystal's structure and ground state.", "The gap in r²SCAN is typically 20 to 30% too narrow, by our tests."], "structure": {"cell": {"a": 3.522, "c": 6.194}, "sites": [["Y", "1a", 0, 0, 0], ["Sc", "1b", "1/3", "2/3", 0.4204], ["C", "1c", "2/3", "1/3", 0.2208], ["F", "1a", 0, 0, 0.5801], ["F", "1b", "1/3", "2/3", 0.8148]], "relaxed_in": "r²SCAN", "starting_structure": "a calculated one from the Open Quantum Materials Database"}, "values": {"mean_charges_e": {"Y": 2.0, "Sc": 1.92, "C": -2.22, "F": -0.85}, "mean_basin_volumes_Å3": {"Y": 13.0, "Sc": 9.7, "C": 18.8, "F": 12.6}}, "ground_state": {"method": "r²SCAN", "program": "our DFT code", "energy_above_hull_meV_per_atom": 61, "magnetic_order": "none"}, "run_times": {"this_property": ["Our DFT code, r²SCAN single point with Bader charges (5 atoms, 648 k-points): 6 s on 4 vCPUs (AMD EPYC)."]}}